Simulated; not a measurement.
{"formula": "Ac2AsH3", "space_group": "C2/m", "property": "relaxed structure and formation energy", "method": {"name": "r²SCAN", "program": "dft", "known_error": "On compounds other than oxides and halides in our tests, it missed measured formation enthalpies by 0.06 eV per atom and volumes by 1.6% on average."}, "notes": ["A learned potential took the relaxation's first steps, and DFT finished it. No distortion of lower symmetry was looked for, except any that an order of spins or orbitals brings, so the crystal may be unstable against one.", "The values with spin–orbit coupling rest on a further run, with no atom moved. All the others leave it out.", "The hull is built from a list of measured and predicted phases of these elements, in the same method. Most of those were relaxed by a learned potential and then loosely by DFT, which in a few left the potential's cell as it was.", "The formation energy leaves out zero-point energy, which matters with so much hydrogen.", "A label such as Ac1 counts that element's sites, in the structure's order.", "The formation energy is relative to fcc Ac, black As (not its usual form) and H₂ molecules.", "Our list of phases has no other structure of this formula, so none was compared.", "Actinium has no stable isotope, so this crystal is radioactive.", "The gap in r²SCAN is typically 20 to 30% too narrow, by our tests."], "structure": {"cell": {"a": 16.011, "b": 4.194, "c": 7.709, "beta": 115.77}, "sites": [["Ac", "4i", 0.0254, 0, 0.2541], ["Ac", "4i", 0.2891, 0, 0.2874], ["As", "4i", 0.3697, 0, 0.9577], ["H", "4i", 0.0958, 0, 0.6244], ["H", "4i", 0.1949, 0, 0.4822], ["H", "4i", 0.4347, 0, 0.5772]], "relaxed_in": "r²SCAN", "before_relaxation": {"source": "a calculated one from the Alexandria database", "space_group": "C2/m", "cell": {"a": 15.96, "b": 4.178, "c": 7.666, "beta": 115.58}, "sites": [["Ac", "4i", 0.0257, 0, 0.2545], ["Ac", "4i", 0.2894, 0, 0.2879], ["As", "4i", 0.3701, 0, 0.9568], ["H", "4i", 0.0962, 0, 0.623], ["H", "4i", 0.1953, 0, 0.4845], ["H", "4i", 0.4351, 0, 0.5757]]}}, "values": {"formation_energy_eV_per_atom": -0.999, "energy_above_hull_meV_per_atom": 45, "cohesive_energy_eV_per_atom": 3.82, "band_gap_eV": 1.56, "gap_is_direct": false, "least_direct_gap_eV": 1.66, "density_g_per_cm3": 7.58, "volume_Å3_per_atom": 19.42, "magnetic_order": "none", "formation_energy_with_spin_orbit_eV_per_atom": -0.999, "band_gap_with_spin_orbit_eV": 1.53, "least_direct_gap_with_spin_orbit_eV": 1.64, "dimensions_of_bonding": 3, "is_polar": false, "nearest_neighbours_Å": {"H–H": 2.29, "Ac–H": 2.4, "Ac–As": 3.2}, "neighbours": {"Ac1": "5 H at 2.40 to 2.57 Å, 4 As (2 at 3.30 and 2 at 3.50 Å) and 1 Ac at 3.64 Å", "Ac2": "6 H at 2.43 to 2.69 Å and 3 As (2 at 3.20 and 1 at 3.31 Å)", "As": "7 Ac at 3.20 to 3.50 Å", "H1": "1 H at 2.29 Å and 4 Ac (1 at 2.50, 1 at 2.57 and 2 at 2.68 Å)", "H2": "1 H at 2.29 Å and 4 Ac (1 at 2.51, 1 at 2.55 and 2 at 2.69 Å)", "H3": "3 Ac (2 at 2.40 and 1 at 2.43 Å)"}, "lowest_mixture_of_other_formulas": [{"formula": "AcH3", "space_group": "Fm-3m", "share_of_atoms": 0.667, "formation_energy_eV_per_atom": -0.675, "structure_is_from": "the Materials Project"}, {"formula": "AcAs", "space_group": "Fm-3m", "share_of_atoms": 0.333, "formation_energy_eV_per_atom": -1.782, "structure_is_by_analogy": true}], "energy_above_that_mixture_meV_per_atom": 45}, "notes_on_the_results": {"notes": ["Through its 4 As and 5 H, Ac1 shares faces with 6 Ac, edges with 6 Ac, and corners with 6 Ac. Through its 3 As and 6 H, Ac2 shares faces with 5 Ac, edges with 7 Ac, and corners with 6 Ac.", "No moments survive from a start with parallel spins.", "The band gap is indirect, from a point near k = (0.08, 0.09, 0) to the zone-boundary point k = (1, 0, −0.5). The least direct gap lies at the zone-boundary point k = (1, 0, −0.5). Here k is in the reciprocal axes of the conventional cell."]}, "run_times": {"relaxation_and_ground_state": ["The learned potential PET-MAD, first guess at the structure, which DFT may not use (12 atoms): 11 s on 4 vCPUs (Intel Xeon).", "r²SCAN single point, 3 runs (12 atoms): from 9 s (24 k-points) to 39 s (48 k-points, spin-polarised) on 4 vCPUs (Intel Xeon), summing to 86 s.", "r²SCAN relaxation (12 atoms, 48 k-points, 8 steps): 39 s on 16 vCPUs (Intel Xeon).", "r²SCAN single point with band energies (12 atoms, 48 k-points, bands at 92 k-points): 15 s on 16 vCPUs (Intel Xeon).", "r²SCAN single point with band energies, 2 runs (12 atoms, 48 k-points): 18 s (bands at 40 k-points) and 26 s (bands at 37 k-points) on 4 vCPUs (Intel Xeon).", "r²SCAN+SOC single point with band energies (12 atoms, 24 k-points, bands at 12 k-points): 24 s on 16 vCPUs (Intel Xeon).", "Together these used 30 vCPU-minutes."]}}